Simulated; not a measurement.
{"formula": "FeRu5Ga6", "space_group": "Immm", "property": "electric field gradients and quadrupole couplings", "method": {"name": "r²SCAN", "program": "dft", "known_error": "In our tests on 74 crystals, none a known magnet or with a U, 83 quadrupole couplings lay typically 10% from the measured ones, but small ones can be far off, and in four salts with nearly degenerate d orbitals Fe's Mössbauer splittings were mostly 1.6 to 3 times too large."}, "notes": ["The gradients are for atoms at rest. Vzz is the tensor's principal value of largest size. A coupling is the size of eQVzz/h, for the isotope's tabulated quadrupole moment Q (Stone, IAEA, INDC(NDS)-0833, 2021). A site's number counts its element's sites in the structure's order.", "The gradients are those of the magnetic state, whose order, uneven filling of the orbitals or slight distortion can give a site a gradient or an asymmetry that the structure's symmetry forbids. Where it makes a site's atoms differ, the largest is given. An NQR line leaves out the hyperfine field of that order, which would split it.", "The remaining notes are on the crystal's structure and ground state.", "r²SCAN puts the magnetic metals Cr, Fe and Co too low in energy beside many of their compounds, so one that has been made can seem unstable, most of all where that element is among its competing phases.", "r²SCAN can give a metal moments that are too large, or that the real one lacks, and can choose the wrong order."], "caution": "Some of these results are doubtful; see the notes after them.", "values": {"sites": {"Fe": {"Vzz_1e21_V_per_m2": 2.27, "asymmetry": 0.73}, "Ru1": {"Vzz_1e21_V_per_m2": 4.71, "asymmetry": 0.48, "isotope": "101Ru", "quadrupole_coupling_size_MHz": 52.4, "highest_NQR_line_MHz": 15.1}, "Ru2": {"Vzz_1e21_V_per_m2": null}, "Ru3": {"Vzz_1e21_V_per_m2": null}, "Ga1": {"Vzz_1e21_V_per_m2": 2.92, "asymmetry": 0.01, "Vzz_axis": "along a", "isotope": "69Ga", "quadrupole_coupling_size_MHz": 12.1, "highest_NQR_line_MHz": 6.04}, "Ga2": {"Vzz_1e21_V_per_m2": 3.16, "asymmetry": 0.18, "Vzz_axis": "along its bonds to Fe and Ru", "isotope": "69Ga", "quadrupole_coupling_size_MHz": 13.1, "highest_NQR_line_MHz": 6.57}}}, "structure": {"cell": {"a": 4.208, "b": 6.096, "c": 12.669}, "sites": [["Fe", "2a", 0, 0, 0], ["Ru", "2d", 0.5, 0, 0.5], ["Ru", "4i", 0, 0, 0.3294], ["Ru", "4j", 0.5, 0, 0.1502], ["Ga", "4h", 0, 0.2292, 0.5], ["Ga", "8l", 0, 0.2598, 0.1719]], "relaxed_in": "r²SCAN", "starting_structure": "a calculated one from the Alexandria database"}, "ground_state": {"method": "r²SCAN", "program": "dft", "energy_above_hull_meV_per_atom": 32, "magnetic_order": "antiferromagnetic", "kind_of_order_is_decided_in_this_method": false}, "notes_on_the_results": {"notes": ["In 10²¹ V/m², Vzz comes out as −0.24 (asymmetry 0.86) at Ru2 and +0.18 (asymmetry 0.34) at Ru3. That isn't given as a value, since it changes much with the k-points.", "By Löwdin's projections, Ga1's p orbital along the axis of Vzz holds 0.74 electrons, and the two across it 0.75 each on average; Ga2's p orbital along the axis of Vzz holds 0.73 electrons, and the two across it 0.73 each on average. These counts move charge from anions to cations, so they compare only between sites with like neighbours, and to about 0.03 electron. In our tests an imbalance of under 0.2 electron followed the gradient poorly.", "At Fe and Ru1, a coarser mesh of k-points may change the gradient by up to a quarter, or by 0.04 × 10²¹ V/m² where it is small.", "Where the asymmetry is near 1, Vzz's sign and axis say little.", "The remaining notes are on the crystal's structure and ground state.", "The magnetic order is undecided, since the lowest states are too close to rank with confidence."]}, "run_times": {"this_property": ["r²SCAN single point with electric field gradients, 2 runs (24 atoms, spin-polarised): 71 s (270 k-points) and 2.6 min (576 k-points) on 16 vCPUs (AMD EPYC).", "r²SCAN single point (24 atoms, 270 k-points, spin-polarised): 98 s on 16 vCPUs (AMD EPYC).", "Together these used 87 vCPU-minutes."]}}